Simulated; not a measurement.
{"molecule": "BF3(NCMe)", "what": "The cross section and rate for the ionisation of (acetonitrile)trifluoroboron by electrons, with its polarisability, in the gas", "formula": "C2H3BF3N", "ligands": {"NCMe": "acetonitrile"}, "about": "Each species is calculated as one molecule in vacuum, in its lowest form found. Molecules are chosen to fill series, and some have never been made.", "series": ["The ions of MF3(NCMe), in the gas", "The ions of B(NCMe)X3, in the gas", "The ions of BF3L (L neutral), in the gas"], "method": {"structure": "The lowest form found of the neutral, a singlet, from starts that the learned potential OrbMol-v2 proposed. It was relaxed in ωB97X-D3(BJ), in PySCF.", "cross_section": "The binary-encounter-Bethe (BEB) model of Kim and Rudd (Phys. Rev. A 50, 3954), a formula with no fitted constant, on the binding and kinetic energies of Hartree–Fock orbitals from PySCF 2.15.1. Those are in def2-TZVP. The level with the largest share (100%) of the orbital that ωB97X-D3(BJ)'s ion lacks is moved to ωB97M-V's vertical ionisation energy, as is any that lies above that, and the others keep Hartree–Fock's energies, which are often too deep. The rates depend strongly on those levels, so they're rougher than the peak. It's the total over all the ions that a collision gives, but leaves out excitation followed by autoionisation. Orbitals of like energies are listed together.", "on_G₀W₀'s_levels": "The same sum, on ωB97X-D3(BJ)'s orbitals in that basis, with their binding energies from PySCF's G₀W₀ (density-fitted, by analytic continuation), and with no level moved. Each estimates a band of the photoelectron spectrum, without spin–orbit coupling, though beyond about 20 eV a real band often breaks up into satellites. Levels that DFT puts deeper than 40 eV only keep DFT's energies, and are marked so. A level's make-up is Löwdin's, in the free atoms' orbitals.", "dipole_and_polarisability": "ωB97M-V without its VV10 term, in PySCF, with all electrons in x2c-TZVPPall and diffuse functions. The polarisability is the electronic part alone, from the dipole in small static fields."}, "checks_against_measurements": ["On 13 measured peak cross sections of main-group molecules (etchants, CO2 and halides of Si, Ga, Ge and Sn), BEB on Hartree–Fock's levels is off by a mean of 1.54 Å² (20.6%), and it misses the limits that were set beforehand (20% in values, 50% in their differences, and 85% of those with the right sign). Its mean signed error is -9.8%, and its largest is 3.71 Å². Its differences between related molecules are 38% off, and 10 of the 11 that are clearly not zero have the right sign. On those 13, BEB on G₀W₀'s levels is off by 22.7%, and misses the limits too. On 7 more (alcohols, oxides of nitrogen and C2H2), which are too few to judge, the two are off by 12.5% and 20.6%, or 16.1% and 19.5% with a rough value for SiMe4.", "The rates, and the cross sections away from the peak, aren't checked.", "On 240 measured photoelectron bands up to 20 eV, of 50 small closed-shell molecules with no metal (matched in order), G₀W₀ is off by a mean of 0.24 eV (1.6%) and at most 1.0 eV, which passes the limit of 3% that was set beforehand. On 58 measured first bands of closed shells, many with heavy atoms, G₀W₀ is off by a mean of 0.15 eV (1.3%) and at most 0.5 eV, which passes the limit of 3% that was set beforehand. Radicals' aren't checked.", "On 16 measured polarisabilities (of hydrides, halides, three metallocenes and OsO4), ωB97M-V is off by a mean of 0.31 Å³ (3.6%), which passes the limit of 6% that was set beforehand, as do its trends. It had no case like this one, so this counts as unchecked."], "doubts": ["Some of these results are doubtful; see the notes after them."], "vertical_ionisation_energy_eV": {"ωB97M-V": 13.21, "PBE0-D3(BJ)": 12.74, "r²SCAN-D4": 12.17, "B2GP-PLYP-D3(BJ)": 13.96, "CCSD(T)": 13.83}, "Hartree–Fock_orbitals_[binding_eV,kinetic_eV,electrons]": [[14.5, 42.3, 4], [16.0, 91.6, 2, "moved to the ionisation energy"], [16.5, 82.6, 6], [17.1, 83.2, 4], [18.3, 27.9, 4], [19.6, 47.2, 2], [19.8, 76.1, 4], [20.6, 62.7, 2], [22.3, 62.8, 2], [29.6, 38.5, 2], [35.4, 61.3, 2], [42.4, 105.0, 4], [43.6, 98.1, 2], [210.2, 296.9, 2], [308.6, 435.8, 4], [425.5, 601.9, 2], [714.5, 1013.3, 6]], "BEB_cross_section_Å²": {"15 eV": 0.105, "20 eV": 1.2, "30 eV": 4.35, "50 eV": 7.75, "70 eV": 9.09, "100 eV": 9.61, "200 eV": 8.55, "500 eV": 5.5, "1000 eV": 3.47}, "its_peak": {"eV": 104, "Å²": 9.61}, "BEB_rate_coefficient_for_Maxwellian_electrons_m³_per_s": {"kT = 2 eV": {"value": 2.6e-17, "with_the_methods'_highest_and_lowest_ionisation_energies": [2.3e-17, 3.2e-17]}, "kT = 3 eV": {"value": 4.3e-16, "with_the_methods'_highest_and_lowest_ionisation_energies": [4e-16, 4.8e-16]}, "kT = 5 eV": {"value": 5e-15, "with_the_methods'_highest_and_lowest_ionisation_energies": [4.8e-15, 5.3e-15]}, "kT = 10 eV": {"value": 4.1e-14, "with_the_methods'_highest_and_lowest_ionisation_energies": [4e-14, 4.2e-14]}}, "on_G₀W₀'s_levels": {"G₀W₀_levels_[binding_eV,kinetic_eV,electrons,make-up]": [[13.8, 93.7, 2, "100% F 2p"], [14.0, 72.6, 4, "63% F 2p"], [14.4, 81.0, 2, "66% F 2p, 20% N 2p"], [14.8, 76.6, 4, "77% F 2p"], [15.0, 65.2, 4, "59% F 2p, 22% N 2p"], [17.6, 33.9, 4, "55% C 2p, 21% H 1s"], [17.7, 71.2, 4, "76% F 2p"], [18.0, 61.9, 2, "51% F 2p"], [18.8, 54.3, 2, "40% C 2p, 28% F 2p"], [20.0, 55.8, 2, "28% N 2p, 23% F 2p"], [26.4, 39.9, 2, "48% C 2s, 24% C 2p"], [30.7, 62.4, 2, "42% N 2s, 28% C 2s"], [36.3, 105.8, 4, "84% F 2s"], [37.4, 97.5, 2, "78% F 2s"], [189.4, 296.5, 2, "99% B 1s", "DFT's"], [282.4, 435.3, 4, "99% C 1s", "DFT's"], [394.1, 601.2, 2, "99% N 1s", "DFT's"], [672.7, 1012.8, 6, "100% F 1s", "DFT's"]], "BEB_cross_section_Å²": {"15 eV": 0.13, "20 eV": 1.75, "30 eV": 5.25, "50 eV": 8.95, "70 eV": 10.4, "100 eV": 10.8, "200 eV": 9.57, "500 eV": 6.12, "1000 eV": 3.85}, "its_peak": {"eV": 101, "Å²": 10.8}, "BEB_rate_coefficient_for_Maxwellian_electrons_m³_per_s": {"kT = 2 eV": 3.7e-17, "kT = 3 eV": 5.9e-16, "kT = 5 eV": 6.5e-15, "kT = 10 eV": 4.9e-14}, "agreement": "Its first level, at 13.84 eV, is 5% above ωB97M-V's vertical ionisation energy without its spin–orbit shift. Its peak is 13% above that on Hartree–Fock's levels, and its rate at kT = 3 eV is 38% above theirs."}, "in_ωB97M-V": {"dipole_moment_D": 8.33, "mean_polarisability_Å³": 6.89}, "atoms_in_ωB97X-D3(BJ)_Å": "B 0.000 0.000 0.000; F 0.778 -1.107 0.058; F -1.278 -0.187 -0.404; F 0.193 0.923 0.971; C 1.768 2.031 -3.514; C 1.179 1.372 -2.357; N 0.717 0.855 -1.452; H 1.421 3.064 -3.556; H 2.855 2.014 -3.425; H 1.466 1.506 -4.421", "notes_on_the_results": {"doubts": ["ωB97M-V is 0.63 eV from CCSD(T) for the vertical ionisation energy, so the main value is unsure.", "The double hybrid lies 0.75 eV outside the other functionals' range for the vertical ionisation energy. Either side may be wrong, as where one determinant describes a species badly.", "In B2GP-PLYP-D3(BJ), BF3(NCMe)⁺ at the neutral's structure slid away from the electronic state that it started in."]}, "run_times": ["ωB97X-D3(BJ) relaxations of a neutral species, with its vibrations, and its single points in four functionals and with spin–orbit coupling, and its ions at that structure, its Hartree–Fock orbitals and its dipole in small fields, in PySCF (10 atoms): 547 s on 8 vCPUs (AMD EPYC).", "ωB97X-D3(BJ) single points of a neutral and its cation, with the neutral's Hartree–Fock orbitals and G0W0 levels, in PySCF (10 atoms): 53 s on 4 vCPUs (Intel Xeon)."]}